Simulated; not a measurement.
{"step": "MoCp(CO)2(NO)* + O* → MoCp(CO)(NO)* + CO2*", "covered_by": "O*, 8 in the cell, or 4.6 a nm²", "abbreviations": {"Cp": "cyclopentadienyl, C5H5"}, "face": "Mo(110)", "about": "Part of a network of reactions for the thermal atomic layer deposition of Mo on itself. The slab was cut from the crystal at rev-vdW-DF2's lattice (a = 3.149 Å), and is 6.7 Å thick, with its lowest 50% of atoms held. In rev-vdW-DF2's tests of this slab with Cl, CO and an adatom, a finer k-mesh than the energies' moved an energy of adsorption by up to 0.03 eV (1.5%), a wider cell (where the site was the same) by 0.02 eV (0.8%), and more held layers by 0.02 eV (0.9%), where the percentages are of those energies' mean size. ", "method": "Plane-wave PAW DFT in our DFT code. rev-vdW-DF2 made the structures and vibrations, from starts that learned potentials proposed, and r²SCAN+rVV10, optB88-vdW and RPBE are single points on those structures. optB88-vdW is close kin to rev-vdW-DF2, so their agreement shows little. RPBE has no dispersion, so it binds large fragments too weakly, to the slab and to each other. A star marks what is adsorbed. Energies are electronic, with no zero-point energy unless they say so. PET-MAD ran with D3 dispersion. The slab is Mo100, with its lowest 50 atoms held, in a cell of 1.75 nm² by 25 Å, with a dipole correction. Its k-mesh is 2×2 shifted for structures and 3×3 for energies, which are extrapolated from a Gaussian smearing of 0.2 eV. Each energy had a search for lower electronic states. rev-vdW-DF2's also tested for a magnet, and the other methods have spin only where it found one. In a bond or a structure the slab's atoms are marked (s) and the layer's (l), and z is from the slab's highest atom under the layer alone. Atoms count as bonded within 1.22 times the sum of their covalent radii plus 0.1 Å, and hollows of different stacking aren't told apart. Wavenumbers are with the slab held still, so by the reduced mass the stretch of a bond to one of its atoms is too low, by up to about half where that atom is much the lighter. The layer is held still too, so the stretch of a heavy atom's bond to one of its light atoms can be several times too low. The layer's copies are spectators, and whatever the equation names is added to them. Every structure has that same count, which stay whole on the slab but are arranged anew, and its energy is taken against the layer alone, as its own search arranged it, which needn't be the lowest way. What is added can squeeze the spectators into the rest of a small cell, which can cost more than on a wide face at this coverage. Only a metal atom that is added, bare or in a complex, may bond to spectators, and not if one of its ligands is their like. Any other bond to one counts as another species, and so as another step. Whether such a layer would form, or last at a process's temperature, isn't tested here. Each reactant and product is at its lowest found, in a cell of its own with the whole layer. But MoCp(CO)2(NO)* was sought by landing the free molecule, so a lower form may lie behind a barrier. A path may pass through such a form, and the values still count from the given one.", "the_layer_alone_in_rev-vdW-DF2": {"copies_by_their_bonds": {"O to 3 Mo": 8}}, "search": "The learned potential PET-MAD began 36 scans and 80 guesses with the bonds half made, tried tops in 32 further arrangements of the spectators, and refined the lowest. DFT tried 1 of its lowest paths, and a lower one may exist. Moves between sites, of the spectators too, are taken to be faster than the step.", "known_errors": ["Against 15 barriers of small molecules on Ru, Rh, Ir and NiAl, derived from measurements (three are those of functionals that match molecular beams, one of them RPBE), the mean absolute error was 0.41 eV (46% of the mean size) in rev-vdW-DF2, 0.50 (55%) in r²SCAN+rVV10, 0.35 (39%) in optB88-vdW and 0.16 (18%) in RPBE. On average rev-vdW-DF2 put the 7 from the gas 0.56 eV (77%) too low, the 5 splittings on the surface 0.29 eV (31%) too low and the 3 recombinations 0.28 eV (22%) too high. In rev-vdW-DF2, 29 differences between them of over 0.2 eV (0.87 on average) were 58% off, and 86% had the right sign. So rev-vdW-DF2 missed our pass mark (0.2 eV and 25%, with differences under 50% off and 85% right in sign). RPBE met it. Trends between faces are barely tested. No measured case had a halogen, a precursor or a large ligand, or was on Mo or a silicide.", "In all 26 whole reactions that were checked against tabulated enthalpies (of metal halides, carbonyls and RuO₄), all four methods put the way from the gaseous precursor to the film too far uphill, by a mean 1.6 to 1.9 eV a molecule (47% to 57% of the mean size). Their spread doesn't show this error, and how it's shared among the steps is unknown.", "That check is of clean faces. Among spectators only two values were checked, water's binding among O on Ru and CO's barrier to burning among O on Rh (with 0.44 of a layer, against the measured 0.5), and the mean absolute error was 0.18 eV (20% of the mean size) in rev-vdW-DF2, 0.33 (37%) in r²SCAN+rVV10, 0.18 (21%) in optB88-vdW and 0.27 (30%) in RPBE. These are too few for a pass.", "A lower arrangement may exist. A fragment that is no step's reactant has seldom had such a start.", "Of 161 random states and tops on covered faces, a search twice as long from another seed found one lower by over 0.1 eV for 29 (18%), by 1.12 eV at most, and only a higher one for 25. It found one for 1 of the 2 that had none.", "In 14 random cases with no spin in the narrower cells, VASP's r²SCAN+rVV10 gave the saddles' heights over their two ends within 0.008 eV of this program's on average (1.0% of their mean size), and 0.04 eV at worst."], "outcome": "The top is a saddle that was converged on DFT's forces, with a negative curvature along its mode. DFT relaxations from its two sides gave the structures before and after it. Those could stop at 0.05 eV/Å, so either may be a shelf and no true minimum.", "top_above_the_reactants_eV": {"covered": {"rev-vdW-DF2": 3.13, "r²SCAN+rVV10": 3.26, "optB88-vdW": 3.1, "RPBE": 3.09, "range": "0.17 eV, 5% of their mean size (0.16 eV without RPBE)"}}, "rates": {"about": "By transition-state theory, at kT/h over the highest in free energy of the top and the two sides, with no tunnelling, diffusion or count of equivalent paths. Where two fragments meet, a constant is per site, and is to be multiplied by both coverages. The adsorbate's atoms vibrate harmonically on a rigid slab, with imaginary modes and those under 50 cm⁻¹ raised to that, which understates the entropy of what is loosely bound. They leave out the layer's own vibrations and the entropy of its arrangements. The products apart have no energy here, so no rise to them is counted.", "°C": [200, 300, 400], "forward": {"rev-vdW-DF2_zero_point_change_to_the_top_eV": -0.02, "rev-vdW-DF2_prefactor_over_the_top_at_300_°C_per_s": "1.2e+13", "log10_rate_constant_per_s": {"rev-vdW-DF2": [-20.2, -14.3, -10.2], "r²SCAN+rVV10": [-21.5, -15.4, -11.2], "optB88-vdW": [-19.9, -14.1, -10.0], "RPBE": [-19.7, -13.9, -9.9], "range": [1.8, 1.5, 1.3], "range_without_RPBE": [1.6, 1.3, 1.2]}}}, "in_rev-vdW-DF2": {"apart": {"MoCp(CO)2(NO)*": "Mo to 3 Mo; C to 3 Mo (×2); O to 2 Mo (×2); O to 1 Mo; N to 3 Mo", "O*": "O to 3 Mo"}, "along_the_path": {"before": {"eV_against_the_top_on_the_structures_mesh": -2.08, "parting_Mo1–C14_Å": 2.15, "forming_C14–O18_Å": 2.89, "bonded": "Mo to 4 Mo; C to 3 Mo (×2); O to 2 Mo (×2); O to 1 Mo; N to 3 Mo; O to 3 Mo"}, "top": {"eV_against_the_top_on_the_structures_mesh": 0.0, "parting_Mo1–C14_Å": 3.37, "forming_C14–O18_Å": 1.45, "bonded": "Mo to 4 Mo; C to 3 Mo; O to 2 Mo (×3); C to 1 Mo; N to 3 Mo"}, "after": {"eV_against_the_top_on_the_structures_mesh": -0.72, "parting_Mo1–C14_Å": 3.79, "forming_C14–O18_Å": 1.3, "bonded": "Mo to 4 Mo; C to 3 Mo (×2); O to 2 Mo (×3); O to 1 Mo; N to 3 Mo"}}, "at_the_top": {"bonds_to_the_slab_Å": {"Mo1–Mo(s)": [2.76, 2.79, 2.79, 3.37], "C12–Mo(s)": [2.23, 2.31, 2.33], "O13–Mo(s)": [2.15, 2.3], "C14–Mo(s)": [2.1], "N16–Mo(s)": [2.07, 2.15, 2.26], "O17–Mo(s)": [2.1, 2.27], "O18–Mo(s)": [2.16, 2.21]}, "own_bonds_Å": {"Mo1–C2": 2.34, "Mo1–C4": 2.37, "C2–C4": 1.43, "Mo1–C6": 2.38, "C4–C6": 1.43, "Mo1–C8": 2.35, "C6–C8": 1.42, "Mo1–C10": 2.33, "C2–C10": 1.42, "C8–C10": 1.43, "Mo1–C12": 2.0, "C12–O13": 1.34, "C14–O15": 1.2, "Mo1–N16": 2.01, "N16–O17": 1.47, "C14–O18": 1.45}, "bader_charge_e": -2.85, "bader_charges_e": {"Mo1": 1.14, "C2": -0.11, "C4": -0.13, "C6": -0.12, "C8": -0.13, "C10": -0.12, "C12": -0.2, "O13": -1.08, "C14": 1.03, "O15": -1.12, "N16": -0.79, "O17": -0.68, "O18": -0.99}, "work_function_eV": {"the_layer_alone": 5.01, "with_it": 4.77}, "wavenumbers_cm-1": "82i 53 74 83 114 138 144 176 214 219 244 250 277 303 317 322 342 348 374 404 424 463 501 511 544 565 586 588 654 682 807 820 821 825 837 901 912 996 1008 1050 1055 1111 1112 1247 1341 1353 1411 1419 1690 3136 3143 3154 3161 3174", "to_the_nearest_spectators_Å": ["C14–O(l) 2.69", "O18–O(l) 3.06", "O17–O(l) 3.14"]}}, "notes": ["Some of the clean face's values are from a cell of another width.", "The clean face's top is no saddle."], "doubts": ["Some of these results are doubtful; see the notes after them."], "notes_on_the_results": {"doubts": ["In rev-vdW-DF2 2 of 4 starts of MoCp(CO)2(NO)* on the clean face didn't stay as they were. The lowest of those became MoCpN(CO)2* + O*, 3.82 eV below the given state, which may be short-lived.", "On PET-MAD 39 of 112 starts of MoCp(CO)2(NO)* on the clean face broke up, so it may split as it lands. Its state is only the lowest that stayed whole."]}, "run_times": ["a search for a fragment's layers with the learned potential PET-MAD (137 atoms): 3,365 s on 16 vCPUs (AMD EPYC).", "anneals by molecular dynamics, and relaxations with a learned potential, and not DFT (108 atoms): 168 s on one shared H100.", "relaxations with a learned potential, and not DFT (108 atoms): 2 s on one shared H100.", "rev-vdW-DF2 relaxation of a slab in our DFT code, 4 runs (108 atoms): 84 to 111 s each on 16 vCPUs (AMD EPYC).", "rev-vdW-DF2 single point on a slab in our DFT code, with a search for lower electronic states, 4 runs (108 to 126 atoms): 52 to 802 s each on 16 vCPUs (AMD EPYC).", "a search for a fragment's poses with the learned potential PET-MAD (117 atoms): 1,291 s on 16 vCPUs (AMD EPYC).", "a search for a step's saddles with the learned potential PET-MAD, 2 runs (118 to 126 atoms): 4,801 to 5,846 s each on 16 vCPUs (AMD EPYC).", "a search for a fragment's poses among spectators with the learned potential PET-MAD (125 atoms): 1,004 s on 16 vCPUs (AMD EPYC).", "rev-vdW-DF2 search for a saddle and its ends in our DFT code, with the learned potential PET-MAD choosing the steps (126 atoms): 1,864 s on 16 vCPUs (AMD EPYC).", "r²SCAN+rVV10 single point on a slab in our DFT code, with a search for lower electronic states, 2 runs (108 to 126 atoms): 346 to 369 s each on 16 vCPUs (AMD EPYC, Intel Xeon).", "optB88-vdW single point on a slab in our DFT code, with a search for lower electronic states, 2 runs (108 to 126 atoms): 77 to 127 s each on 16 vCPUs (AMD EPYC).", "RPBE single point on a slab in our DFT code, with a search for lower electronic states, 2 runs (108 to 126 atoms): 122 to 211 s each on 16 vCPUs (AMD EPYC, Intel Xeon).", "rev-vdW-DF2 force constants of an adsorbate by finite differences in our DFT code, 3 runs (126 atoms): 1,679 to 3,431 s each on 16 vCPUs (AMD EPYC, Intel Xeon)."]}